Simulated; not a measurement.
{"formula": "PrOBr", "space_group": "P4/nmm", "property": "point defect", "of": {"defect": "O vacancy"}, "method": {"name": "r²SCAN+rVV10 supercell at one k-point, searched from several starting structures in PBEsol, corrected for its size, and set against HSE06's band edges", "program": "VASP 6.6.1, with our DFT code for the band edges and the permittivity, and pydefect 0.10.1 for the correction", "known_error": "Seven anion vacancies' levels were 0.6 eV from measured ones on average; formation energies were 0.5 eV off for Schottky and Frenkel pairs, nearly all in halides, and a like calculation of neutral oxygen vacancies was 0.8 eV off."}, "notes": ["Charges from +2 to 0 were calculated, in a supercell of 48 atoms whose images lie 11.0 Å apart. There, at one mean-value k-point, away from Γ, VASP relaxed six defect structures with PBEsol, and then, with r²SCAN+rVV10, the best at each charge that the defect held. A relaxation stops, often at its first step in the second functional, once it is predicted to gain under 4 meV more in the first or 8 meV in the second, and that gain is counted. One that runs out of steps may have up to 50 meV left. The size correction (after Kumagai and Oba) uses a static permittivity of 10.6 to 13.8 by axis.", "The competing phases have Pr only as trivalent, so a real phase with another valence could raise the defect's least cost.", "The remaining notes are on the crystal's structure and ground state.", "Pr is calculated as trivalent, with its 4f electrons held in the core, so their moment and levels are left out. Its PAW file is pslibrary's, regenerated with an added f projector that was set by agreement with VASP.", "Pr's filled 4f level can really lie above the anions' bands, and narrow the gap greatly.", "The gap in r²SCAN+rVV10 is usually too narrow, unless a real 4f level lies inside it."], "caution": "Some of these results are doubtful; see the notes after them.", "structure": {"origin_choice": 2, "cell": {"a": 4.107, "c": 7.364}, "sites": [["Pr", "2c", 0.25, 0.25, 0.1613], ["O", "2a", 0.75, 0.25, 0], ["Br", "2c", 0.25, 0.25, 0.636]], "relaxed_in": "r²SCAN+rVV10", "starting_structure": "a measured one from the Crystallography Open Database"}, "values": {"host_band_gap_eV": 5.53, "stable_charges": [2, 1, 0], "further_charges_may_be_stable": true, "transition_levels": [{"charges": "+2/+1", "above_valence_band_eV": 2.6, "below_conduction_band_eV": 2.93}, {"charges": "+1/0", "above_valence_band_eV": 3.65, "below_conduction_band_eV": 1.87}], "formation_energy_with_fermi_level_at_valence_band_top_eV": {"+2": -6.26, "+1": -3.66, "0": -0.01}, "formation_energy_with_fermi_level_in_mid_gap_eV": -0.9, "growth_for_these_energies": {"favours_the_defect": "most", "chemical_potentials_from_elements_at_0_K_eV": {"O": -6.46}, "in_equilibrium_with": ["solid Pr₄O₃Br₄ from OQMD"]}, "opposite_growth": {"chemical_potentials_from_elements_at_0_K_eV": {"O": -1.1}, "in_equilibrium_with": ["O₂ gas at 1000 K and 1 bar"], "adds_to_formation_energy_eV": 5.36}, "unpaired_electrons": {"+2": 0, "+1": 1, "0": 0}, "capture_of_a_carrier": {"charge_before": 2, "captures": "electron", "zero_phonon_line_eV": 2.93, "relaxation_energy_eV": 0.74, "mean_phonon_energy_meV": 33, "huang_rhys_factor": 22.4, "classical_barrier_to_nonradiative_capture_eV": 1.6, "emission_peak_if_radiative_eV": 2.18, "emission_width_at_300_K_eV": 0.49}}, "ground_state": {"method": "r²SCAN+rVV10", "program": "our DFT code", "energy_above_hull_meV_per_atom": 0, "magnetic_order_without_4f_moments": "none"}, "notes_on_the_results": {"notes": ["Aligned by the mean electrostatic potential, HSE06's valence-band top lies 0.55 eV below r²SCAN+rVV10's, and its conduction-band bottom 0.22 eV above r²SCAN+rVV10's, whose gap is 4.76 eV with the supercell's settings. The 4f electrons of Pr are held in the core, so any band edge, level or trapping that they would bring is left out. Unless it is said below, a deep level stays put while those edges move, so its depth changes by that edge's shift.", "At a charge of +2, its 4 nearest Pr (at first 2.37 Å away) move about 0.25 Å outwards. At a charge of +1, with one unpaired electron and 83% of the atoms' spin on four Pr, its 4 nearest Pr (at first 2.37 Å away) move about 0.1 Å outwards. At a charge of 0, its 4 nearest Pr (at first 2.37 Å away) move about 0.05 Å outwards.", "At a charge of +2 the defect can capture an electron from the conduction-band bottom, which frees 2.93 eV. The atoms then move, by 3.8 amu^½ Å in mass-weighted distance, and give 0.74 eV to phonons, so the emission peaks at 2.18 eV. Of that relaxation, 0.30 eV is the correction for the cell's size, mostly for the ions' polarisation beyond it. The motion and its forces are only those within the cell. By the forces that set off that motion, the phonons' mean energy is 33 meV, and so the Huang–Rhys factor is 22. That makes the band 0.37 eV wide at half its height in the cold, and 0.49 eV at 300 K. The two states' parabolas cross 1.6 eV up, which is the classical barrier to capture without light. Any error in HSE06's gap passes into these energies. Stiff modes rule the phonons' mean energy, so the Huang–Rhys factor is a lower bound. In our tests in GaN, this method's emission peaks were 0.15 to 0.9 eV too low.", "No run was made at a negative charge, since the search stops where PBEsol shows no level of the defect's own for more electrons, so such a state isn't ruled out.", "Br₂ and O₂ are taken as no richer than at 1000 K and 1 bar, and all else is at 0 K. With the Fermi level less than 3.66 eV above the valence-band top its energy is below zero, so it would form until it had pushed the Fermi level back. When neutral it costs about nothing, so it mixes freely with the host.", "HSE06 often makes so wide a gap too narrow, by a few tenths of an eV or, in the widest, by over 2 eV, so levels may lie further from one edge or both than is given, and one just inside the true gap may be missed. The edges' error also passes into the formation energies of charged states, and of those with a shallow or localised carrier."]}, "run_times": {"this_property": ["Our DFT code, r²SCAN single point, 2 runs (6 atoms): 6 s (64 k-points) and 9 s (294 k-points) on 4 vCPUs (AMD EPYC).", "Our DFT code, r²SCAN single point with band energies, 3 runs (6 atoms): from 5 s (144 k-points, bands at 4 k-points) to 8 s (64 k-points, bands at 66 k-points) on 4 vCPUs (AMD EPYC), summing to 20 s.", "Our DFT code, HSE06 single point with band energies (6 atoms, 75 k-points, bands at 3 k-points): 34 s on 16 vCPUs (AMD EPYC).", "Our DFT code, r²SCAN DFPT Γ-point phonons, permittivity and Born charges with their ground state (6 atoms, 64 k-points, 64-point k-mesh for the field's response in a reduced basis, 288-point k-mesh for the sum of the electric susceptibility): 91 s on 4 vCPUs (AMD EPYC).", "pydefect, finite-size charge corrections, 8 runs: 2 to 3 s each on 4 vCPUs (AMD EPYC), summing to 20 s.", "Its runs, timed or not, include those on the perfect crystal, and any on an element, but not those behind its hull of competing phases."]}}